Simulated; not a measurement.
{"material": "amorphous P₀.₆Si₀.₄O₁.₆₇N₀.₄₂ on Si", "family": "amorphous insulators on silicon, germanium and other cubic channels", "design": {"channel": "Si", "host": "P", "guest": "Si", "share": 0.4, "nitrogen": 0.2}, "what": "one periodic stack of amorphous P₀.₆Si₀.₄O₁.₆₇N₀.₄₂ and Si(001), with two interfaces", "formula": "N20O78P24Si104", "method": "A stack is periodic, with two abrupt interfaces on Si(001), and has no native oxide, interlayer, hydrogen or fixed charge. The insulator has just enough extra anions to take the electrons of the faces' cut bonds. The insulator was melted and quenched between the faces by the learned potential PET-MAD, with every mass set to 25 u, under restraints that keep the channel whole, its back bonds free of anions, the anions apart and the film unpolarised. Then r²SCAN relaxed it for up to about eight steps at one k-point, with the channel's inner planes held, and lined up the two sides by the potentials at their atoms. The insulator's edges are medians over 4 cells of the glass alone, which PET-MAD quenched and r²SCAN relaxed. They are from PBE0 with 1/ε∞ of exact exchange, in one snapshot of PET-MAD's zero-point and 300 K vibrations. The channel's edges are HSE06's at r²SCAN's lattice, with the valence edge raised as spin–orbit coupling raises r²SCAN's. The code is our DFT code, but for the channel's lattice and spin–orbit shift and the glass's ε∞, which are VASP's.", "check_against_measurements": {"summary": "This method failed its check, against internal photoemission from one group on 12 channels and photoemission from seven groups on silicon. Between channels, a change in the insulator's conduction edge over the channel's valence edge was 0.68 eV off (root mean square), where 0.5 was allowed and predicting no change gives 0.70. A change of insulator was 0.69 eV off for electrons, against 0.64, and 0.87 for holes, against 0.92. Without silica, both were about twice as far off as predicting no change. Against internal photoemission, the conduction edges of insulators other than silica lay 0.5 eV too low on silicon, on average, and 0.5 eV too high on germanium. Barriers for holes were 0.7 eV too high on average, and Al₂O₃'s and HfO₂'s on silicon 0.9 to 2.3 eV too high. Nine of the alloy channels weren't compared, SiGe among them. The channel's gap, which the barrier for electrons subtracts, is unchecked, as are the density, the permittivity and the bonds.", "properties": {}}, "caveats": ["The potential feels no long-range field, and it sets where the ions near the interface end up, and so the interface's dipole. Melting eight pairs again in r²SCAN moved their mean barriers by up to 0.7 eV, and the standard errors leave that out.", "A stack has a gap if r²SCAN gives it over 0.3 eV at its one k-point. The others are averaged in, and the mean is unsound if they are the majority.", "By our own rule, a cell is partly crystallised if its cations' strongest Bragg peak is over half a perfect crystal's. Glassy ones have 0.15 to 0.4 of it, and some lie between.", "The hybrid's gaps of these glasses can miss those of real films by about 2 eV either way. Silica's is 9.9 eV against a measured 8.9 (Afanas'ev and Stesmans, 2000)."], "this_stack": {"electron_barrier_ev": null, "hole_barrier_ev": null, "r2scan_gap_at_one_k_point_ev": 0.002}, "mean_of_all_stacks": {"electron_barrier_ev": null, "hole_barrier_ev": null, "percent_with_a_gap": 20.0}, "partly_crystallised": false, "strongest_bragg_peak_of_the_cations": 0.293, "mean_atom_of_the_channel_faces": {"bonds_to_insulator_anions": 2.125, "bonds_to_insulator_cations": 0.062, "bonds_along_the_face": 0.0, "share_with_under_four_bonds": 0.0}, "largest_force_left_ev_angstrom": 0.193, "quench_ps": 13.8, "structure_from_learned_potential": {"lattice_angstrom": [[10.88, 0.0, 0.0], [0.0, 10.88, 0.0], [0.0, 0.0, 34.319]], "sites_fractional": [["Si", 0.0009, 0.0071, 0.4055], ["Si", 0.2895, 0.293, 0.4013], ["Si", 0.9613, 0.4569, 0.3947], ["Si", 0.2796, 0.7503, 0.3988], ["Si", 0.5555, 0.0478, 0.3939], ["Si", 0.7603, 0.2559, 0.3865], ["Si", 0.4964, 0.4911, 0.3917], ["Si", 0.6986, 0.7012, 0.3984], ["Si", 0.1276, 0.37, 0.3594], ["Si", 0.3816, 0.1335, 0.3603], ["Si", 0.1286, 0.8745, 0.3642], ["Si", 0.3743, 0.6212, 0.3532], ["Si", 0.6255, 0.3764, 0.3506], ["Si", 0.8851, 0.113, 0.3555], ["Si", 0.6272, 0.8719, 0.3586], ["Si", 0.8649, 0.6185, 0.3597], ["Si", 0.0047, 0.2467, 0.3175], ["Si", 0.2509, 0.0009, 0.3212], ["Si", 0.9999, 0.7513, 0.3215], ["Si", 0.2439, 0.4974, 0.3169], ["Si", 0.4968, 0.2484, 0.3156], ["Si", 0.7518, 0.9946, 0.3171], ["Si", 0.5001, 0.7526, 0.3167], ["Si", 0.7518, 0.5033, 0.3149], ["Si", 0.125, 0.125, 0.2774], ["Si", 0.375, 0.375, 0.2774], ["Si", 0.125, 0.625, 0.2774], ["Si", 0.375, 0.875, 0.2774], ["Si", 0.625, 0.125, 0.2774], ["Si", 0.875, 0.375, 0.2774], ["Si", 0.625, 0.625, 0.2774], ["Si", 0.875, 0.875, 0.2774], ["Si", 0.0, 0.0, 0.2378], ["Si", 0.25, 0.25, 0.2378], ["Si", 0.0, 0.5, 0.2378], ["Si", 0.25, 0.75, 0.2378], ["Si", 0.5, 0.0, 0.2378], ["Si", 0.75, 0.25, 0.2378], ["Si", 0.5, 0.5, 0.2378], ["Si", 0.75, 0.75, 0.2378], ["Si", 0.125, 0.375, 0.1981], ["Si", 0.375, 0.125, 0.1981], ["Si", 0.125, 0.875, 0.1981], ["Si", 0.375, 0.625, 0.1981], ["Si", 0.625, 0.375, 0.1981], ["Si", 0.875, 0.125, 0.1981], ["Si", 0.625, 0.875, 0.1981], ["Si", 0.875, 0.625, 0.1981], ["Si", 0.0, 0.25, 0.1585], ["Si", 0.25, 0.0, 0.1585], ["Si", 0.0, 0.75, 0.1585], ["Si", 0.25, 0.5, 0.1585], ["Si", 0.5, 0.25, 0.1585], ["Si", 0.75, 0.0, 0.1585], ["Si", 0.5, 0.75, 0.1585], ["Si", 0.75, 0.5, 0.1585], ["Si", 0.125, 0.125, 0.1189], ["Si", 0.375, 0.375, 0.1189], ["Si", 0.125, 0.625, 0.1189], ["Si", 0.375, 0.875, 0.1189], ["Si", 0.625, 0.125, 0.1189], ["Si", 0.875, 0.375, 0.1189], ["Si", 0.625, 0.625, 0.1189], ["Si", 0.875, 0.875, 0.1189], ["Si", 0.997, 0.9983, 0.0791], ["Si", 0.2579, 0.2483, 0.0786], ["Si", 0.9999, 0.4999, 0.0816], ["Si", 0.2588, 0.7452, 0.0789], ["Si", 0.5, 0.9958, 0.0786], ["Si", 0.7528, 0.2443, 0.0795], ["Si", 0.5043, 0.4971, 0.0777], ["Si", 0.753, 0.7465, 0.0786], ["Si", 0.1269, 0.3776, 0.0442], ["Si", 0.3758, 0.1159, 0.0369], ["Si", 0.124, 0.866, 0.0428], ["Si", 0.388, 0.6265, 0.0368], ["Si", 0.6392, 0.3743, 0.0413], ["Si", 0.8766, 0.1241, 0.0378], ["Si", 0.6246, 0.8685, 0.0398], ["Si", 0.8778, 0.6161, 0.0399], ["Si", 0.0151, 0.2532, 0.0013], ["Si", 0.2072, 0.0197, 0.0044], ["Si", 0.024, 0.7261, 0.0023], ["Si", 0.2278, 0.5226, 0.0055], ["Si", 0.4906, 0.1549, 0.9795], ["Si", 0.7294, 0.0116, 0.001], ["Si", 0.505, 0.7567, 0.9936], ["Si", 0.794, 0.4543, 0.0013], ["O", 0.1369, 0.4379, 0.7686], ["N", 0.0905, 0.4519, 0.9085], ["O", 0.0558, 0.282, 0.7147], ["O", 0.5536, 0.886, 0.8616], ["O", 0.8011, 0.3153, 0.5158], ["N", 0.2436, 0.9482, 0.5449], ["O", 0.5459, 0.2175, 0.7688], ["P", 0.1903, 0.9651, 0.5035], ["O", 0.7853, 0.913, 0.8454], ["O", 0.8173, 0.964, 0.7717], ["O", 0.4629, 0.4795, 0.9198], ["Si", 0.8658, 0.8486, 0.9365], ["P", 0.8555, 0.8215, 0.4613], ["O", 0.9546, 0.0866, 0.727], ["O", 0.9989, 0.3661, 0.5601], ["N", 0.0574, 0.1235, 0.4307], ["P", 0.4667, 0.7322, 0.5183], ["O", 0.3301, 0.4901, 0.4827], ["O", 0.0998, 0.1205, 0.006], ["Si", 0.6548, 0.9068, 0.8247], ["N", 0.2491, 0.6695, 0.4385], ["P", 0.8231, 0.0556, 0.7409], ["P", 0.2667, 0.6141, 0.4789], ["O", 0.1294, 0.5894, 0.4966], ["O", 0.0904, 0.2706, 0.9565], ["O", 0.232, 0.9943, 0.9568], ["Si", 0.8093, 0.2535, 0.8475], ["N", 0.4042, 0.3926, 0.4185], ["P", 0.6654, 0.6581, 0.7976], ["Si", 0.0456, 0.4434, 0.597], ["O", 0.9636, 0.6608, 0.65], ["O", 0.3592, 0.3077, 0.5219], ["O", 0.046, 0.5907, 0.586], ["N", 0.2414, 0.2673, 0.4496], ["O", 0.7394, 0.6241, 0.7596], ["O", 0.8241, 0.8737, 0.4985], ["P", 0.3875, 0.3872, 0.9389], ["Si", 0.9922, 0.4317, 0.873], ["P", 0.0821, 0.1583, 0.737], ["Si", 0.0349, 0.4181, 0.7342], ["P", 0.3629, 0.9468, 0.9441], ["O", 0.341, 0.5483, 0.5891], ["O", 0.7034, 0.3014, 0.8153], ["N", 0.0006, 0.0698, 0.8436], ["O", 0.7479, 0.7504, 0.4409], ["P", 0.4735, 0.2189, 0.5239], ["O", 0.3197, 0.9432, 0.6732], ["P", 0.6735, 0.2778, 0.772], ["Si", 0.3707, 0.3441, 0.4714], ["O", 0.5328, 0.0095, 0.7392], ["P", 0.5028, 0.0742, 0.7779], ["N", 0.5003, 0.2486, 0.476], ["N", 0.2669, 0.4367, 0.9649], ["O", 0.5957, 0.5956, 0.4105], ["N", 0.5955, 0.2545, 0.5474], ["O", 0.1875, 0.0857, 0.7268], ["P", 0.4215, 0.9298, 0.6462], ["Si", 0.4198, 0.9103, 0.4526], ["P", 0.0064, 0.5801, 0.4741], ["O", 0.5433, 0.0057, 0.6618], ["O", 0.2889, 0.3047, 0.9144], ["O", 0.6864, 0.5531, 0.8907], ["O", 0.7719, 0.9251, 0.9645], ["O", 0.0414, 0.5098, 0.6975], ["N", 0.5268, 0.015, 0.442], ["Si", 0.3881, 0.9638, 0.5583], ["N", 0.804, 0.5242, 0.6887], ["P", 0.1632, 0.3345, 0.8003], ["O", 0.6297, 0.7991, 0.7927], ["O", 0.6221, 0.8128, 0.7016], ["O", 0.4091, 0.9843, 0.605], ["Si", 0.6014, 0.1446, 0.4581], ["O", 0.8605, 0.3538, 0.8776], ["P", 0.5582, 0.7135, 0.6689], ["O", 0.0317, 0.2922, 0.4855], ["O", 0.3599, 0.7899, 0.8312], ["Si", 0.9409, 0.3583, 0.5172], ["Si", 0.8039, 0.6313, 0.8732], ["P", 0.9898, 0.1976, 0.8235], ["O", 0.0268, 0.5096, 0.4359], ["O", 0.7751, 0.1912, 0.7553], ["O", 0.9012, 0.3585, 0.9896], ["O", 0.2925, 0.3183, 0.8089], ["O", 0.6727, 0.3941, 0.7478], ["O", 0.5479, 0.6278, 0.5225], ["Si", 0.6892, 0.622, 0.9335], ["Si", 0.7817, 0.5013, 0.7353], ["O", 0.7681, 0.6747, 0.8293], ["O", 0.9249, 0.5042, 0.5009], ["O", 0.469, 0.2958, 0.9633], ["O", 0.3811, 0.0641, 0.7942], ["O", 0.5823, 0.6919, 0.9576], ["O", 0.5655, 0.5743, 0.8065], ["P", 0.4136, 0.8569, 0.8635], ["N", 0.447, 0.0807, 0.5334], ["N", 0.6599, 0.164, 0.4118], ["O", 0.486, 0.8052, 0.4789], ["O", 0.7459, 0.5203, 0.9623], ["O", 0.9767, 0.798, 0.9637], ["O", 0.9025, 0.4367, 0.7557], ["O", 0.1545, 0.1133, 0.5011], ["O", 0.4633, 0.8307, 0.5505], ["O", 0.7455, 0.0299, 0.7041], ["O", 0.0909, 0.8129, 0.6092], ["P", 0.286, 0.505, 0.6256], ["O", 0.9545, 0.7052, 0.4641], ["O", 0.1759, 0.4044, 0.6144], ["O", 0.8022, 0.1303, 0.5598], ["N", 0.0601, 0.3379, 0.8365], ["O", 0.9354, 0.5673, 0.864], ["O", 0.9438, 0.4375, 0.6338], ["O", 0.4413, 0.0701, 0.9424], ["O", 0.349, 0.4635, 0.6611], ["P", 0.1189, 0.1924, 0.4651], ["O", 0.3869, 0.8525, 0.4097], ["Si", 0.8751, 0.015, 0.8663], ["P", 0.7245, 0.1984, 0.5328], ["P", 0.93, 0.5328, 0.6677], ["O", 0.7723, 0.1301, 0.8706], ["O", 0.3208, 0.6949, 0.5123], ["N", 0.3483, 0.8951, 0.9007], ["P", 0.0833, 0.685, 0.6195], ["O", 0.9097, 0.902, 0.4277], ["O", 0.918, 0.9499, 0.9062], ["N", 0.4718, 0.7876, 0.6426], ["O", 0.1896, 0.6206, 0.6416], ["O", 0.705, 0.1273, 0.4916], ["O", 0.6099, 0.0385, 0.8066], ["O", 0.6341, 0.12, 0.9851], ["N", 0.075, 0.2111, 0.7829], ["O", 0.2957, 0.9665, 0.4701], ["N", 0.4076, 0.8592, 0.9764], ["P", 0.1657, 0.3675, 0.9346], ["N", 0.7972, 0.7267, 0.914], ["Si", 0.6086, 0.9604, 0.7009], ["O", 0.1277, 0.6245, 0.9898], ["O", 0.0886, 0.8903, 0.4885], ["O", 0.8563, 0.3556, 0.4087]]}, "structure_after_r2scan": {"lattice_angstrom": [[10.88, 0.0, 0.0], [0.0, 10.88, 0.0], [0.0, 0.0, 34.319]], "sites_fractional": [["Si", 0.9963, 0.0153, 0.4054], ["Si", 0.2844, 0.2997, 0.4007], ["Si", 0.9575, 0.461, 0.3935], ["Si", 0.2769, 0.7566, 0.3991], ["Si", 0.5528, 0.0519, 0.3942], ["Si", 0.7566, 0.2603, 0.3867], ["Si", 0.4939, 0.4966, 0.3916], ["Si", 0.6962, 0.7066, 0.3978], ["Si", 0.1239, 0.3734, 0.3587], ["Si", 0.3791, 0.1371, 0.361], ["Si", 0.1265, 0.8804, 0.3645], ["Si", 0.371, 0.6265, 0.353], ["Si", 0.6222, 0.3801, 0.3504], ["Si", 0.8811, 0.1169, 0.355], ["Si", 0.6241, 0.876, 0.3587], ["Si", 0.8622, 0.623, 0.3593], ["Si", 0.0036, 0.2473, 0.3172], ["Si", 0.2515, 0.0026, 0.3211], ["Si", 0.0003, 0.7536, 0.3215], ["Si", 0.2442, 0.4985, 0.3168], ["Si", 0.4961, 0.2486, 0.3158], ["Si", 0.7511, 0.995, 0.317], ["Si", 0.5003, 0.7537, 0.3167], ["Si", 0.7513, 0.5038, 0.3149], ["Si", 0.125, 0.125, 0.2774], ["Si", 0.375, 0.375, 0.2774], ["Si", 0.125, 0.625, 0.2774], ["Si", 0.375, 0.875, 0.2774], ["Si", 0.625, 0.125, 0.2774], ["Si", 0.875, 0.375, 0.2774], ["Si", 0.625, 0.625, 0.2774], ["Si", 0.875, 0.875, 0.2774], ["Si", 0.0, 0.0, 0.2378], ["Si", 0.25, 0.25, 0.2378], ["Si", 0.0, 0.5, 0.2378], ["Si", 0.25, 0.75, 0.2378], ["Si", 0.5, 0.0, 0.2378], ["Si", 0.75, 0.25, 0.2378], ["Si", 0.5, 0.5, 0.2378], ["Si", 0.75, 0.75, 0.2378], ["Si", 0.125, 0.375, 0.1981], ["Si", 0.375, 0.125, 0.1981], ["Si", 0.125, 0.875, 0.1981], ["Si", 0.375, 0.625, 0.1981], ["Si", 0.625, 0.375, 0.1981], ["Si", 0.875, 0.125, 0.1981], ["Si", 0.625, 0.875, 0.1981], ["Si", 0.875, 0.625, 0.1981], ["Si", 0.0, 0.25, 0.1585], ["Si", 0.25, 0.0, 0.1585], ["Si", 0.0, 0.75, 0.1585], ["Si", 0.25, 0.5, 0.1585], ["Si", 0.5, 0.25, 0.1585], ["Si", 0.75, 0.0, 0.1585], ["Si", 0.5, 0.75, 0.1585], ["Si", 0.75, 0.5, 0.1585], ["Si", 0.125, 0.125, 0.1189], ["Si", 0.375, 0.375, 0.1189], ["Si", 0.125, 0.625, 0.1189], ["Si", 0.375, 0.875, 0.1189], ["Si", 0.625, 0.125, 0.1189], ["Si", 0.875, 0.375, 0.1189], ["Si", 0.625, 0.625, 0.1189], ["Si", 0.875, 0.875, 0.1189], ["Si", 0.9954, 0.9998, 0.0789], ["Si", 0.2553, 0.2512, 0.0785], ["Si", 0.9989, 0.5012, 0.0812], ["Si", 0.2569, 0.7461, 0.0785], ["Si", 0.4995, 0.9958, 0.0786], ["Si", 0.7524, 0.2431, 0.0791], ["Si", 0.4991, 0.5001, 0.0775], ["Si", 0.7497, 0.7494, 0.0782], ["Si", 0.1255, 0.3809, 0.0431], ["Si", 0.3723, 0.1159, 0.0381], ["Si", 0.1214, 0.8674, 0.0422], ["Si", 0.3841, 0.627, 0.0354], ["Si", 0.6477, 0.3879, 0.0432], ["Si", 0.8756, 0.1267, 0.0371], ["Si", 0.6227, 0.8711, 0.0383], ["Si", 0.8768, 0.6211, 0.04], ["Si", 0.0128, 0.2571, 0.001], ["Si", 0.2047, 0.0234, 0.0053], ["Si", 0.0198, 0.7321, 0.0006], ["Si", 0.222, 0.5269, 0.0038], ["Si", 0.4841, 0.155, 0.9808], ["Si", 0.7261, 0.0185, 0.0009], ["Si", 0.5006, 0.7574, 0.9934], ["Si", 0.7959, 0.4627, 0.9994], ["O", 0.1168, 0.4572, 0.7647], ["N", 0.0816, 0.4521, 0.9066], ["O", 0.9975, 0.3152, 0.7147], ["O", 0.5434, 0.9029, 0.8626], ["O", 0.7917, 0.324, 0.5156], ["N", 0.2267, 0.9553, 0.5427], ["O", 0.5365, 0.2329, 0.7653], ["P", 0.1807, 0.9762, 0.5006], ["O", 0.773, 0.9311, 0.8426], ["O", 0.7895, 0.9905, 0.7682], ["O", 0.4603, 0.4711, 0.9184], ["Si", 0.8604, 0.8602, 0.9347], ["P", 0.8517, 0.8292, 0.4601], ["O", 0.9431, 0.1006, 0.7256], ["O", 0.9851, 0.3892, 0.5594], ["N", 0.0468, 0.1371, 0.4297], ["P", 0.4516, 0.7434, 0.5209], ["O", 0.3261, 0.5, 0.4826], ["O", 0.0986, 0.125, 0.0056], ["Si", 0.6384, 0.9285, 0.8247], ["N", 0.2391, 0.6742, 0.4376], ["P", 0.807, 0.0802, 0.7374], ["P", 0.2586, 0.6217, 0.4784], ["O", 0.121, 0.5931, 0.4956], ["O", 0.0833, 0.2728, 0.9553], ["O", 0.2285, 0.9996, 0.9577], ["Si", 0.7989, 0.2668, 0.8452], ["N", 0.3994, 0.3992, 0.4179], ["P", 0.6448, 0.6785, 0.7982], ["Si", 0.019, 0.4778, 0.5954], ["O", 0.9186, 0.6869, 0.648], ["O", 0.3499, 0.3161, 0.5215], ["O", 0.9967, 0.622, 0.5826], ["N", 0.2323, 0.279, 0.449], ["O", 0.7045, 0.6503, 0.7575], ["O", 0.8223, 0.8796, 0.4977], ["P", 0.3794, 0.3853, 0.9382], ["Si", 0.9838, 0.4437, 0.8706], ["P", 0.0575, 0.1939, 0.7312], ["Si", 0.005, 0.4535, 0.7334], ["P", 0.3564, 0.9462, 0.9451], ["O", 0.3027, 0.6163, 0.5839], ["O", 0.6908, 0.3139, 0.8137], ["N", 0.9899, 0.0873, 0.8407], ["O", 0.7426, 0.7579, 0.4403], ["P", 0.4633, 0.2273, 0.5238], ["O", 0.2988, 0.9629, 0.6745], ["P", 0.6613, 0.2966, 0.7701], ["Si", 0.3627, 0.353, 0.471], ["O", 0.5273, 0.0221, 0.7383], ["P", 0.4863, 0.0924, 0.775], ["N", 0.4912, 0.2551, 0.4758], ["N", 0.2588, 0.4415, 0.9626], ["O", 0.5933, 0.6008, 0.4096], ["N", 0.5843, 0.2665, 0.5471], ["O", 0.1704, 0.1541, 0.7136], ["P", 0.3991, 0.9527, 0.6468], ["Si", 0.4158, 0.918, 0.4536], ["P", 0.9998, 0.5873, 0.472], ["O", 0.5195, 0.0329, 0.6608], ["O", 0.2806, 0.3034, 0.9136], ["O", 0.681, 0.5636, 0.8893], ["O", 0.7686, 0.9387, 0.9628], ["O", 0.0145, 0.5433, 0.6959], ["N", 0.524, 0.0203, 0.4424], ["Si", 0.3681, 0.9758, 0.5588], ["N", 0.7771, 0.5401, 0.6883], ["P", 0.1494, 0.354, 0.796], ["O", 0.6125, 0.8194, 0.7937], ["O", 0.6194, 0.8392, 0.6958], ["O", 0.3801, 0.0041, 0.6053], ["Si", 0.5947, 0.1514, 0.4585], ["O", 0.8517, 0.3669, 0.8749], ["P", 0.5486, 0.7398, 0.6651], ["O", 0.023, 0.3037, 0.4857], ["O", 0.3496, 0.8246, 0.8276], ["Si", 0.93, 0.3719, 0.5164], ["Si", 0.7958, 0.6442, 0.8711], ["P", 0.979, 0.2141, 0.8197], ["O", 0.0223, 0.5139, 0.4346], ["O", 0.7667, 0.2192, 0.7513], ["O", 0.8983, 0.3623, 0.9885], ["O", 0.2796, 0.3462, 0.8039], ["O", 0.6543, 0.4171, 0.7484], ["O", 0.5327, 0.6395, 0.5262], ["Si", 0.6868, 0.6303, 0.9323], ["Si", 0.7556, 0.5287, 0.7353], ["O", 0.7574, 0.6868, 0.8271], ["O", 0.9119, 0.5147, 0.4979], ["O", 0.456, 0.2947, 0.9647], ["O", 0.3595, 0.0896, 0.7866], ["O", 0.5784, 0.6934, 0.9573], ["O", 0.546, 0.5968, 0.8097], ["P", 0.4027, 0.8742, 0.8629], ["N", 0.4363, 0.0896, 0.534], ["N", 0.6551, 0.1706, 0.4121], ["O", 0.4781, 0.816, 0.4817], ["O", 0.7479, 0.5284, 0.9605], ["O", 0.9695, 0.8059, 0.9625], ["O", 0.8807, 0.4829, 0.7578], ["O", 0.1443, 0.1237, 0.4998], ["O", 0.4444, 0.843, 0.5526], ["O", 0.7309, 0.0609, 0.6998], ["O", 0.0068, 0.851, 0.6028], ["P", 0.252, 0.5741, 0.6211], ["O", 0.9512, 0.7126, 0.4606], ["O", 0.1548, 0.4603, 0.6116], ["O", 0.7878, 0.142, 0.5618], ["N", 0.0481, 0.3543, 0.8325], ["O", 0.9281, 0.5807, 0.8624], ["O", 0.9217, 0.462, 0.6329], ["O", 0.4421, 0.0648, 0.9443], ["O", 0.3188, 0.5442, 0.6569], ["P", 0.1092, 0.205, 0.4643], ["O", 0.3849, 0.8561, 0.4111], ["Si", 0.866, 0.0292, 0.8639], ["P", 0.7146, 0.2091, 0.5334], ["P", 0.9002, 0.5572, 0.6665], ["O", 0.7631, 0.1442, 0.8688], ["O", 0.3079, 0.7072, 0.511], ["N", 0.3387, 0.9015, 0.9012], ["P", 0.0244, 0.7251, 0.6145], ["O", 0.9009, 0.9113, 0.426], ["O", 0.9101, 0.9598, 0.9032], ["N", 0.4526, 0.8131, 0.6419], ["O", 0.1442, 0.6821, 0.6349], ["O", 0.6957, 0.1354, 0.4929], ["O", 0.584, 0.0571, 0.8071], ["O", 0.6304, 0.1299, 0.9865], ["N", 0.0662, 0.2264, 0.7791], ["O", 0.2915, 0.9808, 0.4691], ["N", 0.3949, 0.852, 0.9763], ["P", 0.1576, 0.3691, 0.9329], ["N", 0.7897, 0.7389, 0.9123], ["Si", 0.5969, 0.9858, 0.6975], ["O", 0.1216, 0.6287, 0.9879], ["O", 0.0822, 0.9035, 0.4825], ["O", 0.8528, 0.3604, 0.4078]]}, "definitions": "The barrier for holes is the channel's valence edge less the insulator's, and that for electrons is the insulator's conduction edge less the channel's. By our own rule, the glass's valence edge passes over one filled level for every 20 anions, which in oxides usually puts it 0.2 to 0.7 eV under the highest, and with nitrogen can put it further. Its conduction edge passes over up to as many empty levels that are spread over fewer than ten atoms.", "notes_on_the_results": {"why_null": "Most of this design's stacks have no gap, so charge can cross their interfaces and pin the line-up. The mean barriers are left null, as are those of each stack with no gap."}, "run_times": ["r²SCAN and HSE06 on the channel's crystal in our DFT code (8 atoms): 26 s on 16 vCPUs (Intel Xeon).", "melt, quench and vibrations of the glass with PET-MAD, 6 runs (114 atoms): 2,068 to 2,422 s each on 4 vCPUs (AMD EPYC).", "r²SCAN relaxation of the glass in our DFT code, 4 runs (114 atoms): 486 to 1,021 s each on 16 vCPUs (AMD EPYC, Intel Xeon).", "levels of the glass in our DFT code, once with HSE06 and twice with dielectric-dependent PBE0, 4 runs (114 atoms): 433 to 533 s each on 16 vCPUs (Intel Xeon).", "r²SCAN relaxation of the glass in our DFT code, with no result, 2 runs: 834 to 1,367 s each on 16 vCPUs (AMD EPYC, Intel Xeon).", "melt and quench of the insulator on the channel with PET-MAD, 10 runs (226 atoms): 649 to 1,453 s each on 16 vCPUs (AMD EPYC, Intel Xeon).", "r²SCAN relaxation of the stack in our DFT code, 10 runs (226 atoms): 111 to 513 s each on 16 vCPUs (AMD EPYC, Intel Xeon)."]}